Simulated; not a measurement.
{"material": "Al0.67Sc0.33N with Ca on 2.08% of the cation sites and Ti on 2.08% of the cation sites, stress-free", "wanted": "its permittivity, stiffness and piezoelectric constants", "series": ["Al0.67Sc0.33N with 1 X on cation sites and 1 Ti on cation sites, in a cell of 48 formula units, stress-free: the element X changes", "Al0.67Sc0.33N with 1 Ca on cation sites and 1 X on cation sites, in a cell of 48 formula units, stress-free: the element X changes", "Al0.67Sc0.33N with n Ca on cation sites and n Ti on cation sites, in a cell of 48 formula units, stress-free: the number n changes"], "method": "Plane-wave PAW DFT in our DFT code, at 0 K, in a neutral periodic cell of 48 formula units, Al30Sc16TiCaN48, with a smooth cutoff centred at 570 eV (510 in HSE06). Structures were searched with the learned potential PET-MAD, and relaxed on the forces of r²SCAN+rVV10. The cations are in one fixed quasi-random arrangement. The cell's a and c are relaxed, and it keeps its hexagonal shape. Values in r²SCAN, PBEsol, LDA and HSE06 are each relaxed again in that functional, on its own lattice. Gaps are between the last filled and the first empty level on four k-points that include Γ, after a search for lower electronic states. Optical permittivities and Born charges are by perturbation theory, on k-points that our DFT code refines. The ions' harmonic response, the stiffness and the Berry phases are by finite differences on the k-point (¼, ¼, ¼), and in HSE06 on those four points.", "definitions": "Permittivities are relative and at fixed strain, stiffnesses are at fixed field, and piezoelectric constants are the proper ones. All are those of one domain, with no part from moving walls, hopping defects or a change of phase. Axis 3 is c, from a cation to the anion that it bonds along c, and the tensors are averaged about it. d33f = e33/C33 and e31f = e31 − e33·C13/C33 are a clamped film's, kt² = e33²/(e33² + ε₀·ε33·C33), and the sound speed is the longitudinal one at open circuit. The effective polar frequency is that at which one vibration with all the Born charges' strength would give the ions' part of the permittivity. The shifts are means along axis 3, for a field or a strain along it, and linearity is tested only there. Coordinations are Hoppe's effective ones.", "known_errors": ["Mean errors of r²SCAN+rVV10 against measurements at room temperature, with marks that were set beforehand: undoped wurtzites' stiffness, 5% on 15 values (mark 10%); undoped wurtzites' piezoelectric constants, 17% on 6 values (mark 20%); undoped wurtzites' static permittivity, 8% on 5 values (mark 15%); AlScN's stiffness, 5% on 14 values (mark 10%) and 8% on 6 changes with doping (mark 50%); AlScN's piezoelectric constants e, 10% on 11 values (mark 20%) and 22% on 2 changes with doping (mark 50%); AlScN's piezoelectric constants d, 13% on 7 values (mark 30%); d33 in wurtzite alloys other than AlScN, 57% on 4 values (mark 30%), which misses; their gain in d33, 37% on 6 changes with doping (mark 50%); AlN alloys' coupling, 36% on 7 values (mark 30%) and 65% on 2 changes with doping (mark 50%), which misses; AlN alloys' sound speed, 6% on 5 values (mark 7%) and 20% on 3 changes with doping (mark 50%); AlN alloys' static permittivity, 19% on 8 values (mark 20%); wurtzites' optical permittivity, 12% on 11 values (mark 10%) and 37% on 5 changes with doping (mark 50%), which misses.", "For AlN and its alloys alone, the sizes were off by these amounts: static permittivity −35 to +15% (9 values); constants e −13 to +24% (14 values); constants d −22 to +28% (9 values); coupling −4 to +94% (7 values); stiffness −16 to +14% (19 values); optical permittivity −6 to −3% (3 values).", "Most alloys' measured values are films' or resonators', and laboratories differ by up to about half, so that error may not all be the method's. Strained films, GaN's piezoelectric constants and hosts other than AlN, GaN and ZnO weren't checked against measurements.", "Against denser k-meshes, in three alloys, the semilocal permittivities, stiffnesses and e33 moved by 0.2% at most, and the shears' e by under 2%.", "In 8 polar cells VASP, along our DFT code's patterns of shifts, differed on average by 12.6% in the ions' part of ε33, 1.2% in e33 and 0.3% in C33.", "In 12 nitride alloys, the standard deviation between two or three quasi-random arrangements was 0 to 8% in e33, 1 to 12% in d33f and 0 to 5% in ε33."], "phases": {"wurtzite": {"static_permittivity_33": {"r²SCAN+rVV10": 13.45, "r²SCAN": 13.39, "PBEsol": 14.52, "LDA": 14.41, "HSE06": 13.25}, "static_permittivity_11": {"r²SCAN+rVV10": 9.69, "r²SCAN": 9.73, "PBEsol": 10.27, "LDA": 10.08, "HSE06": 9.48}, "optical_permittivity_33": {"r²SCAN+rVV10": 5.34, "r²SCAN": 5.31, "PBEsol": 5.86, "LDA": 5.82, "HSE06": 5.06}, "optical_permittivity_11": {"r²SCAN+rVV10": 5.08, "r²SCAN": 5.06, "PBEsol": 5.53, "LDA": 5.49, "HSE06": 4.82}, "e33_C_per_m2": {"r²SCAN+rVV10": 2.63, "r²SCAN": 2.51, "PBEsol": 2.8, "LDA": 2.99, "HSE06": 2.62}, "e31_C_per_m2": {"r²SCAN+rVV10": -0.7, "r²SCAN": -0.66, "PBEsol": -0.73, "LDA": -0.78, "HSE06": -0.68}, "e15_C_per_m2": {"r²SCAN+rVV10": -0.25, "r²SCAN": -0.23, "PBEsol": -0.25, "LDA": -0.26, "HSE06": -0.23}, "d33_pm_per_V": {"r²SCAN+rVV10": 25.9, "r²SCAN": 23.3, "PBEsol": 34.9, "LDA": 39.5, "HSE06": 25.7}, "d31_pm_per_V": {"r²SCAN+rVV10": -9.2, "r²SCAN": -8.3, "PBEsol": -12.3, "LDA": -13.8, "HSE06": -9.0}, "d15_pm_per_V": {"r²SCAN+rVV10": -2.4, "r²SCAN": -2.3, "PBEsol": -2.6, "LDA": -2.6, "HSE06": -2.3}, "d33f_pm_per_V": {"r²SCAN+rVV10": 13.38, "r²SCAN": 12.52, "PBEsol": 16.19, "LDA": 17.16, "HSE06": 13.38}, "e31f_C_per_m2": {"r²SCAN+rVV10": -2.48, "r²SCAN": -2.29, "PBEsol": -2.86, "LDA": -3.19, "HSE06": -2.46}, "thickness_coupling_kt2_percent": {"r²SCAN+rVV10": 22.8, "r²SCAN": 20.9, "PBEsol": 26.1, "LDA": 28.7, "HSE06": 23.0}, "C33_GPa": {"r²SCAN+rVV10": 196, "r²SCAN": 200, "PBEsol": 173, "LDA": 174, "HSE06": 196}, "C11_GPa": {"r²SCAN+rVV10": 302, "r²SCAN": 301, "PBEsol": 286, "LDA": 300, "HSE06": 304}, "C12_GPa": {"r²SCAN+rVV10": 150, "r²SCAN": 146, "PBEsol": 147, "LDA": 158, "HSE06": 148}, "C13_GPa": {"r²SCAN+rVV10": 133, "r²SCAN": 130, "PBEsol": 132, "LDA": 141, "HSE06": 133}, "C44_GPa": {"r²SCAN+rVV10": 101, "r²SCAN": 100, "PBEsol": 95, "LDA": 101, "HSE06": 103}, "sound_speed_along_c_km_per_s": {"r²SCAN+rVV10": 8.65, "r²SCAN": 8.66, "PBEsol": 8.3, "LDA": 8.37, "HSE06": 8.65}, "gap_eV": {"r²SCAN+rVV10": 3.3, "r²SCAN": 3.31, "PBEsol": 2.94, "LDA": 2.91, "HSE06": 4.36}, "lattice_constants_A": {"r²SCAN+rVV10": [3.283, 4.992], "r²SCAN": [3.285, 5.013], "PBEsol": [3.29, 4.967], "LDA": [3.268, 4.907], "HSE06": [3.284, 4.994]}, "what_explains_them_in_r²SCAN+rVV10": {"c_over_a": 1.521, "mean_u": 0.3971, "least_and_most_buckling_of_a_column_A": [0.33, 0.62], "volume_per_cation_site_A3": 23.3, "density_g_per_cm3": 3.398, "by_element": {"Al": {"coordination": 4.0, "bond_A": 1.909, "bader_charge_e": 2.49, "born_charge_11_33_e": [2.65, 2.77], "shift_against_N_pm_per_MV_per_cm": 0.28, "shift_against_N_pm_per_percent_of_strain": 1.11}, "Sc": {"coordination": 4.0, "bond_A": 2.076, "bader_charge_e": 1.88, "born_charge_11_33_e": [3.0, 3.27], "shift_against_N_pm_per_MV_per_cm": 0.45, "shift_against_N_pm_per_percent_of_strain": 2.26}, "Ca": {"coordination": 3.9, "bond_A": 2.249, "bader_charge_e": 1.42, "born_charge_11_33_e": [2.14, 2.11], "shift_against_N_pm_per_MV_per_cm": 0.2, "shift_against_N_pm_per_percent_of_strain": 1.48}, "Ti": {"coordination": 4.0, "bond_A": 1.947, "bader_charge_e": 2.04, "born_charge_11_33_e": [3.45, 4.15], "shift_against_N_pm_per_MV_per_cm": 0.4, "shift_against_N_pm_per_percent_of_strain": 1.81}, "N": {"coordination": 3.8, "bond_A": 1.951, "bader_charge_e": -2.26, "born_charge_11_33_e": [-2.77, -2.95]}}, "largest_shear_stress_that_the_held_shape_leaves_GPa": 0.4, "effective_polar_frequency_11_33_per_cm": [604, 483], "ions'_part_of_the_permittivity_33": {"linear": 8.11, "between fields of ±1 MV/cm": 8.1}, "with_the_ions_clamped": {"e33_C_per_m2": -0.51, "C33_GPa": 355}, "ions'_part_of_e33_C_per_m2": {"linear": 3.14, "between strains of ±0.5%": 3.14}}}}, "changes": {"from": "AlN with Sc on 33.3% of the cation sites, stress-free", "the wurtzite phase's static permittivity along c": {"r²SCAN+rVV10": 0.52, "r²SCAN": 0.5, "PBEsol": 0.61, "LDA": 0.65, "HSE06": 0.47, "methods_agree_on_the_sign": "yes"}, "the wurtzite phase's e33, in C/m²": {"r²SCAN+rVV10": 0.11, "r²SCAN": 0.1, "PBEsol": 0.11, "LDA": 0.14, "HSE06": 0.09, "methods_agree_on_the_sign": "yes"}, "the wurtzite phase's d33 with its plane clamped, in pm/V": {"r²SCAN+rVV10": 1.32, "r²SCAN": 1.2, "PBEsol": 1.67, "LDA": 1.87, "HSE06": 1.21, "methods_agree_on_the_sign": "yes"}, "the wurtzite phase's thickness coupling kt², in %": {"r²SCAN+rVV10": 1.8, "r²SCAN": 1.6, "PBEsol": 2.1, "LDA": 2.3, "HSE06": 1.6, "methods_agree_on_the_sign": "yes"}, "the wurtzite phase's C33, in GPa": {"r²SCAN+rVV10": -13, "r²SCAN": -13, "PBEsol": -12, "LDA": -13, "HSE06": -12, "methods_agree_on_the_sign": "yes"}}, "r²SCAN+rVV10_structure_of_the_wurtzite_phase": {"cell_A": [[9.85, 0.0, 0.0], [0.0, 11.373, 0.0], [0.0, 0.0, 9.985]], "fractional_positions": {"Al": "0.9987 0.0109 0.0034; 0.1673 0.2426 0.0015; 0.9972 0.1601 0.2513; 0.9937 0.0059 0.5024; 0.1532 0.2532 0.5033; 0.9972 0.1662 0.7542; 0.1680 0.4089 0.7575; 0.1605 0.9274 0.2544; 0.9944 0.4950 0.5175; 0.9956 0.6704 0.7445; 0.1611 0.9253 0.7525; 0.3342 0.1701 0.2633; 0.5067 0.4104 0.2581; 0.5107 0.2499 0.4998; 0.3399 0.4954 0.0090; 0.5016 0.7477 0.9988; 0.5093 0.9211 0.2594; 0.5135 0.7512 0.5053; 0.5041 0.9128 0.7459; 0.8318 0.2432 0.0001; 0.6673 0.1621 0.2586; 0.6732 0.9979 0.5042; 0.8328 0.2442 0.5049; 0.6714 0.1606 0.7492; 0.6583 0.4984 0.9993; 0.8322 0.9239 0.2570; 0.6748 0.5044 0.5039; 0.8293 0.7520 0.5155; 0.6696 0.6719 0.7555; 0.8384 0.9248 0.7482", "Sc": "0.1613 0.4046 0.2387; 0.9971 0.4912 0.9779; 0.1653 0.7586 0.9882; 0.1612 0.7565 0.5059; 0.3342 0.9990 0.0073; 0.5016 0.2525 0.0014; 0.3362 0.9993 0.4824; 0.3308 0.1642 0.7337; 0.5022 0.4173 0.7401; 0.3388 0.6756 0.2394; 0.3306 0.4955 0.4844; 0.3370 0.6662 0.7478; 0.6692 0.9983 0.9977; 0.8277 0.4051 0.2541; 0.8311 0.7587 0.9848; 0.6661 0.6714 0.2424", "Ca": "0.9949 0.6678 0.2536", "Ti": "0.8283 0.4105 0.7418", "N": "0.9960 0.0025 0.1954; 0.1664 0.2267 0.1926; 0.9940 0.1675 0.4433; 0.1435 0.4121 0.4483; 0.0000 0.0069 0.6919; 0.1472 0.2540 0.6927; 0.9991 0.1736 0.9448; 0.1851 0.4051 0.9511; 0.9902 0.4831 0.1792; 0.1760 0.7744 0.1954; 0.9857 0.6576 0.4894; 0.1479 0.9283 0.4423; 0.0004 0.4951 0.7179; 0.1571 0.7604 0.7175; 0.9983 0.6645 0.9367; 0.1546 0.9364 0.9401; 0.3392 0.0055 0.2284; 0.5020 0.2462 0.2143; 0.3310 0.1870 0.4580; 0.5214 0.4127 0.4523; 0.3343 0.9844 0.6945; 0.5172 0.2422 0.6905; 0.3271 0.1690 0.9421; 0.4983 0.4253 0.9456; 0.3460 0.4894 0.2063; 0.5036 0.7707 0.1859; 0.3469 0.6770 0.4570; 0.5211 0.9099 0.4478; 0.3179 0.4911 0.6915; 0.5167 0.7529 0.6937; 0.3432 0.6572 0.9620; 0.4996 0.9028 0.9342; 0.6668 0.0047 0.2081; 0.8308 0.2313 0.1907; 0.6712 0.1629 0.4497; 0.8329 0.4116 0.4713; 0.6692 0.9989 0.6970; 0.8332 0.2409 0.6949; 0.6752 0.1695 0.9369; 0.8099 0.4036 0.9331; 0.6567 0.4911 0.1882; 0.8202 0.7749 0.1872; 0.6734 0.6663 0.4547; 0.8358 0.9165 0.4522; 0.6800 0.5128 0.6942; 0.8304 0.7578 0.7099; 0.6556 0.6581 0.9455; 0.8486 0.9338 0.9337"}}, "run_times": ["one phase's search with PET-MAD, and its r²SCAN+rVV10 relaxations in our DFT code, 2 runs (96 atoms): 138 to 294 s each on 8 vCPUs (Intel Xeon).", "r²SCAN+rVV10 relaxations and responses to fields and strains, for 1 phase, in our DFT code (96 atoms): 1,221 s on 16 vCPUs (Intel Xeon).", "the phases relaxed again in r²SCAN, in our DFT code, with steps from PET-MAD (96 atoms): 71 s on 8 vCPUs (Intel Xeon).", "r²SCAN relaxations and responses to fields and strains, for 1 phase, in our DFT code (96 atoms): 408 s on 16 vCPUs (AMD EPYC).", "the phases relaxed again in PBEsol, in our DFT code, with steps from PET-MAD (96 atoms): 87 s on 8 vCPUs (Intel Xeon).", "PBEsol relaxations and responses to fields and strains, for 1 phase, in our DFT code (96 atoms): 614 s on 16 vCPUs (Intel Xeon).", "the phases relaxed again in LDA, in our DFT code, with steps from PET-MAD (96 atoms): 91 s on 8 vCPUs (Intel Xeon).", "LDA relaxations and responses to fields and strains, for 1 phase, in our DFT code (96 atoms): 488 s on 16 vCPUs (Intel Xeon).", "HSE06 relaxations and responses to fields and strains, for 1 phase, in our DFT code (96 atoms): 12,292 s on 16 vCPUs (Intel Xeon)."]}